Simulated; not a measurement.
{"formula": "Sr2CrVO6", "space_group": "Fm-3m", "property": "lattice thermal conductivity", "of": {"temperature_K": 300}, "method": {"name": "the phonons' Boltzmann equation with three-phonon, four-phonon and isotope scattering but none by spins, and wave-like tunnelling between branches, on forces from r²SCAN+U", "program": "The DFT code, phono3py 4.13 and FourPhonon 1.3, with our own scripts for the force constants", "known_error": "In our test of r²SCAN near 300 K on 44 crystals that are bonded in three dimensions, it lay typically 13% above single crystals' measured values and 50% above polycrystals', and one in ten was off by a factor of 2. None of those was a metal or a magnet, or held hydrogen."}, "notes": ["The crystal is taken as perfectly ordered, and any mixing of its elements on one kind of site, as in a solid solution, would usually lower the conductivity, and greatly if their masses differ widely.", "The conductivity is a mean over directions, for the perfect lattice as it is at 0 K, whether or not that survives to this temperature.", "The force constants were fitted to the forces in 26 randomly displaced supercells, with Born charges found by perturbation theory with PBEsol+U, on the crystal as relaxed in that, with a U of 2.8 eV on Cr and 2.4 eV on V.", "The strongest bonds set the cubic forces' share, which says little of a loosely held atom.", "The carriers' medians are weighted by the heat that each mode carries, and that of the free path needn't be the product of the other two. These medians follow whichever modes still carry the heat, so more scattering can raise them.", "Branches are counted from the lowest at each wavevector.", "The phonons' mesh has 729 wavevectors, and a listed mode's share of the heat is that of all its equivalent wavevectors together. The modes nearest Γ also stand for the longer waves that the mesh misses, so their shares, and those of the lowest frequencies, depend on the mesh.", "Tunnelling between branches is in the conductivity, and is left out of the shares of the heat and of the medians.", "The heat capacity and the diffusivity too are the vibrations' alone.", "Wavevectors q are in the reciprocal axes of the conventional cell.", "The remaining notes are on the crystal's structure and ground state.", "In our tests on oxides, the gap in r²SCAN with a U missed measured ones by 0.5 eV on average, and was about as often too wide as too narrow.", "r²SCAN+U can choose the wrong magnetic order, or give one to a crystal that really has none."], "structure": {"cell": {"a": 7.679}, "sites": [["Sr", "8c", 0.25, 0.25, 0.25], ["Cr", "4a", 0, 0, 0], ["V", "4b", 0.5, 0.5, 0.5], ["O", "24e", 0.2556, 0, 0]], "relaxed_in": "r²SCAN+U (U = 1 eV on Cr and 1 eV on V)", "starting_structure": "a calculated one from the Alexandria database"}, "values": {"conductivity_W_per_m_K": 9.1, "isotopically_pure_conductivity_W_per_m_K": 9.2, "conductivity_in_100_nm_grains_W_per_m_K": 6.8, "frequency_below_which_heat_is_carried_in_100_nm_grains_cm-1": {"50%": 161, "90%": 335}, "percent_of_heat_by_the_lowest_three_branches_in_100_nm_grains": 36, "lattice_thermal_diffusivity_mm2_per_s": 3.2, "isochoric_heat_capacity_MJ_per_m3_K": 2.88, "heat_carriers": {"median_free_path_nm": 8.9, "median_speed_km_per_s": 4.1, "median_lifetime_ps": 3.5, "percent_of_heat_capacity_that_carries_half_the_heat": 2.5}, "frequency_below_which_heat_is_carried_cm-1": {"50%": 111, "90%": 306}, "percent_of_heat_by_frequency_cm-1": {"0 to 50": 12, "50 to 100": 35, "100 to 150": 12, "150 to 200": 16, "200 to 250": 8, "250 to 300": 6, "300 to 350": 4, "350 to 400": 3, "over 400": 3}, "percent_of_heat_by_branch": {"1": 15, "2": 15, "3": 22, "4": 2, "5": 1, "6": 3, "7 to 30": 42}, "modes_that_carry_the_most_heat": [{"branch": 3, "at": "q = (1/9, 1/9, 1/9)", "equivalent_wavevectors": 8, "frequency_cm-1": 64, "speed_km_per_s": 7.4, "lifetime_ps": 26, "percent_of_heat": 11.7}, {"branch": 3, "at": "q = (2/9, 0, 0)", "equivalent_wavevectors": 6, "frequency_cm-1": 71, "speed_km_per_s": 6.8, "lifetime_ps": 20, "percent_of_heat": 5.5}, {"branch": 1, "at": "q = (1/9, 1/9, 1/9)", "equivalent_wavevectors": 8, "frequency_cm-1": 37, "speed_km_per_s": 4.1, "lifetime_ps": 28, "percent_of_heat": 4.0}, {"branch": 2, "at": "q = (1/9, 1/9, 1/9)", "equivalent_wavevectors": 8, "frequency_cm-1": 37, "speed_km_per_s": 4.1, "lifetime_ps": 28, "percent_of_heat": 4.0}, {"branch": 3, "at": "q = (2/9, 2/9, 0)", "equivalent_wavevectors": 12, "frequency_cm-1": 99, "speed_km_per_s": 6.1, "lifetime_ps": 7.5, "percent_of_heat": 2.7}, {"branch": 1, "at": "q = (1/3, 1/9, 1/9)", "equivalent_wavevectors": 24, "frequency_cm-1": 66, "speed_km_per_s": 3.4, "lifetime_ps": 11, "percent_of_heat": 2.3}, {"branch": 2, "at": "q = (1/3, 1/9, 1/9)", "equivalent_wavevectors": 24, "frequency_cm-1": 68, "speed_km_per_s": 3.5, "lifetime_ps": 10, "percent_of_heat": 2.3}, {"branch": 1, "at": "q = (2/9, 0, 0)", "equivalent_wavevectors": 6, "frequency_cm-1": 44, "speed_km_per_s": 4.3, "lifetime_ps": 21, "percent_of_heat": 2.3}], "heat_capacity_weighted_anharmonic_linewidth_percent_of_frequency": 2.2, "cubic_forces_at_classical_thermal_displacements_percent_of_harmonic": 15, "four_phonon_percent_of_heat_carrying_phonons_scattering": 13, "tunnelling_percent_of_conductivity": 6}, "ground_state": {"method": "r²SCAN+U", "program": "dft", "energy_above_hull_meV_per_atom": 50, "magnetic_order": "antiferromagnetic"}, "notes_on_the_results": {"notes": ["The forces are those of the antiferromagnetic state that was calculated, at 0 K. Its spins then have less symmetry than the crystal, so the fit averages the force constants over their domains, and misses the harmonic forces by 1.8%. Heat that the spins carry is left out, and so is their scattering of phonons. That scattering would lower the lattice's part, above all where the spins are disordered. In our test at 300 K, MnF₂, MnO and MnTe, and NiO and Fe₂O₃ with a U, came out at 0.7 to 1.4 times their measured conductivities, but Cr₂O₃ at 3.4 times.", "The conductivity would be 17% higher without four-phonon scattering, and unchanged in the relaxation-time approximation.", "Our own correction for the longest sound waves, which phono3py's mesh samples poorly, gives 13% of the conductivity.", "The grains' walls are taken to scatter every phonon. The conductivity in grains includes 0.56 W/(m K) of tunnelling, which was calculated again with the walls' scattering added to the modes' widths.", "Tunnelling isn't calculated again for the mean values without four-phonon scattering and with one isotope of each element, but is held at 0.56 W/(m K).", "By the fitted force constants, the lowest optical mode at Γ is 85 cm⁻¹, with 100% of its kinetic energy on O; and the lowest mode of the waves that double the cell, at X, is 108 cm⁻¹, moving the atoms mostly across the wavevector, with 86% of its kinetic energy on Sr and 14% on V. A mode can be low because its atoms are heavy, so these shares needn't show which atom is held most loosely.", "A separate calculation of its harmonic spectrum, by frozen waves, found no imaginary mode at its own wavevectors."]}, "run_times": {"this_property": ["Drawing of randomly displaced supercells: 1 s on 4 vCPUs (Intel Xeon).", "r²SCAN+U single point, 30 runs (spin-polarised): from 23 s (60 atoms, 12 k-points) to 1.8 min (100 atoms, 18 k-points) on 16 vCPUs (AMD EPYC), summing to 24 min.", "PBEsol+U single point, 3 runs (20 atoms, spin-polarised): from 8 s (36 k-points) to 26 s (256 k-points) on 4 vCPUs (AMD EPYC), summing to 54 s.", "PBEsol+U relaxation (20 atoms, 96 k-points, spin-polarised, 5 steps): 10 s on 16 vCPUs (AMD EPYC).", "PBEsol+U single point with band energies, 2 runs (20 atoms, 245 k-points, spin-polarised): 12 s (bands at 21 k-points) and 18 s (bands at 79 k-points) on 16 vCPUs (AMD EPYC).", "PBEsol+U single point with band energies (20 atoms, 245 k-points, bands at 6 k-points, spin-polarised): 20 s on 4 vCPUs (AMD EPYC).", "PBEsol+U DFPT permittivity and Born charges with their ground state (20 atoms, 96 k-points, further k-points of its own for the field's response, spin-polarised): 31 s on 16 vCPUs (AMD EPYC).", "phono3py and FourPhonon, phonon Boltzmann transport with three-phonon scattering and randomly sampled four-phonon processes, after a fit of force constants to given forces (10 atoms, 729 three-phonon q-points): 64 s on 16 vCPUs (AMD EPYC).", "Together these used 7.1 vCPU-hours."]}}